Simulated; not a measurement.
{"formula": "PdAsO4", "space_group": "C2/c", "property": "a calculation that gave no result", "of": {"calculation": "magnetocrystalline anisotropy", "settings": {"functional": "r2SCAN", "self-consistent": false}}, "method": {"name": "magnetocrystalline anisotropy, for the crystal as relaxed in r²SCAN", "program": "dft"}, "notes": ["The remaining notes are on the crystal's structure and ground state.", "r²SCAN can choose the wrong magnetic order, or give one to a crystal that really has none."], "caution": "The crystal's structure or ground state is in some doubt; see the notes after the results.", "structure": {"cell": {"a": 8.072, "b": 5.688, "c": 7.819, "beta": 96.58}, "sites": [["Pd", "4c", 0.25, 0.25, 0], ["As", "4e", 0, 0.0705, 0.25], ["O", "8f", 0.021, 0.2355, 0.0746], ["O", "8f", 0.1755, 0.1034, 0.7837]], "relaxed_in": "r²SCAN", "starting_structure": "a calculated one from the Alexandria database"}, "ground_state": {"method": "r²SCAN", "program": "dft", "energy_above_hull_meV_per_atom": 116, "magnetic_order": "antiferromagnetic"}, "notes_on_the_results": {"notes": ["The anisotropy is not settled, since second variation couldn't be solved, and self-consistent runs alone aren't made for an order of so low a symmetry. The finest k-mesh has 48 points, with a smearing of 0.05 eV.", "The remaining notes are on the crystal's structure and ground state.", "Without a U, the gap in r²SCAN of a compound with moments on an open d shell can be several times too narrow."]}, "run_times": {"this_calculation": ["r²SCAN single point with force-theorem magnetic anisotropy, stopped by an error (24 atoms, 48 k-points, spin-polarised): 34 s on 16 vCPUs (AMD EPYC).", "r²SCAN single point (24 atoms, 48 k-points, spin-polarised): 46 s on 16 vCPUs (Intel Xeon).", "pymatgen, Ewald sums of magnetic dipoles: 1 s on 4 vCPUs (Intel Xeon).", "Together these used 21 vCPU-minutes."]}}